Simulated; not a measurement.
{"formula": "HfIrAl5", "space_group": "P4/mmm", "property": "plasma frequency and Fermi velocity", "method": {"name": "r²SCAN", "program": "The DFT code and BoltzTraP2 26.3.1", "known_error": "In our tests on 28 metals, its plasma frequencies missed the measured ones by 13% in the median and were mostly too high, most of all in the magnets Fe and FeSn, at 1.7 and 2.6 times the measured."}, "notes": ["BoltzTraP2 interpolated the bands from 405 irreducible k-points. The sums over the Fermi surface are at 300 K, without spin–orbit coupling. The plasma frequency is Drude's, unscreened. All electrons are taken to have one mean free path λ, which isn't calculated. Correlations that make electrons heavier are left out."], "structure": {"cell": {"a": 4.186, "c": 6.714}, "sites": [["Hf", "1a", 0, 0, 0], ["Ir", "1b", 0, 0, 0.5], ["Al", "1c", 0.5, 0.5, 0], ["Al", "4i", 0, 0.5, 0.2966]], "relaxed_in": "r²SCAN", "starting_structure": "a calculated one from the Alexandria database"}, "values": {"plasma_frequency_eV": 5.43, "rms_fermi_velocity_1e5_m_per_s": 7.89, "resistivity_times_mean_free_path_1e-16_ohm_m2": 13.6, "lowest_plasma_frequency_eV": 4.19, "highest_plasma_frequency_eV": 5.95, "resistivity_times_mean_free_path_along_best_axis_1e-16_ohm_m2": 11.4, "resistivity_times_mean_free_path_along_worst_axis_1e-16_ohm_m2": 22.9}, "ground_state": {"method": "r²SCAN", "program": "dft", "energy_above_hull_meV_per_atom": 29, "magnetic_order": "none"}, "notes_on_the_results": {"notes": ["The plasma frequency is 5.95 eV in the ab plane and 4.19 along c, with a root mean square of 5.43. On their own k-mesh, these sums have 0.30 states per eV and atom at the Fermi level.", "The resistivity times λ is 11.4 × 10⁻¹⁶ Ω m² in the ab plane and 22.9 along c, with a harmonic mean of 13.6."]}, "run_times": {"this_property": ["r²SCAN single point with band energies, 2 runs (7 atoms, 384 k-points): 11 s (bands at 168 k-points) and 12 s (bands at 75 k-points) on 4 vCPUs (AMD EPYC).", "r²SCAN single point with band energies, 3 runs (7 atoms, 384 k-points): from 5 s (bands at 320 k-points) to 7 s (bands at 405 k-points) on 16 vCPUs (AMD EPYC), summing to 18 s.", "BoltzTraP2, band interpolation and Boltzmann transport, 3 runs (7 atoms, 5 bands): from 8 s (75 irreducible k-points) to 12 s (405 irreducible k-points) on 4 vCPUs (AMD EPYC), summing to 30 s.", "Together these used 8.3 vCPU-minutes."]}}